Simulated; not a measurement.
{"formula": "Sb4O4(SO4)(OH)2", "space_group": "Pca2_1", "property": "electric field gradients and quadrupole couplings", "method": {"name": "r²SCAN", "program": "dft", "known_error": "In our tests on 74 crystals, 83 quadrupole couplings of various elements lay typically 10% from the measured ones, and within 25% four times in five, though small ones can be far off."}, "notes": ["The gradients are for atoms at rest. Vzz is the tensor's principal value of largest size. A coupling is the size of eQVzz/h, for the isotope's tabulated quadrupole moment Q (Stone, IAEA, INDC(NDS)-0833, 2021). A site's number counts its element's sites in the structure's order.", "Spin–orbit coupling is left out, which can move the gradients at and beside Sb. In our tests it moved some heavy elements' by next to nothing, and Bi's in Bi₂Se₃ by over half.", "Our tests had no ²H. Where water or a CH₃, NH₃ or NH₄ group turns, a measured coupling is an average, and can be far smaller.", "The remaining notes are on the crystal's structure and ground state.", "The gap in r²SCAN is typically 20 to 30% too narrow, by our tests."], "caution": "Some of these results are doubtful; see the notes after them.", "structure": {"cell": {"a": 5.803, "b": 11.307, "c": 15.024}, "sites": [["Sb", "4a", 0.021, 0.1382, 0], ["Sb", "4a", 0.0527, 0.3586, 0.484], ["Sb", "4a", 0.1034, 0.4123, 0.1587], ["Sb", "4a", 0.1543, 0.0928, 0.3188], ["O", "4a", 0.0383, 0.2916, 0.7703], ["O", "4a", 0.0719, 0.0104, 0.8844], ["O", "4a", 0.1162, 0.4904, 0.5861], ["O", "4a", 0.1542, 0.8879, 0.2201], ["O", "4a", 0.1479, 0.7516, 0.8177], ["O", "4a", 0.1848, 0.294, 0.0669], ["O", "4a", 0.2043, 0.1922, 0.428], ["O", "4a", 0.2235, 0.0369, 0.0714], ["O", "4a", 0.2266, 0.698, 0.6636], ["O", "4a", 0.2198, 0.4475, 0.9134], ["H", "4a", 0.1413, 0.3976, 0.8703], ["H", "4a", 0.1385, 0.9846, 0.111], ["S", "4a", 0.1817, 0.7623, 0.2441]], "relaxed_in": "r²SCAN", "starting_structure": "a measured one from the Crystallography Open Database"}, "values": {"sites": {"Sb1": {"Vzz_1e21_V_per_m2": -40.5, "asymmetry": 0.51, "Vzz_axis": "at 35° to its shortest bond (to O)", "isotope": "121Sb", "quadrupole_coupling_size_MHz": 532, "highest_NQR_line_MHz": 152}, "Sb2": {"Vzz_1e21_V_per_m2": -42.4, "asymmetry": 0.27, "Vzz_axis": "at 32° to its shortest bond (to O)", "isotope": "121Sb", "quadrupole_coupling_size_MHz": 557, "highest_NQR_line_MHz": 165}, "Sb3": {"Vzz_1e21_V_per_m2": -38.5, "asymmetry": 0.42, "Vzz_axis": "at 41° to its shortest bond (to O)", "isotope": "121Sb", "quadrupole_coupling_size_MHz": 506, "highest_NQR_line_MHz": 147}, "Sb4": {"Vzz_1e21_V_per_m2": -37.7, "asymmetry": 0.28, "Vzz_axis": "at 45° to its shortest bond (to O)", "isotope": "121Sb", "quadrupole_coupling_size_MHz": 495, "highest_NQR_line_MHz": 146}, "O1": {"Vzz_1e21_V_per_m2": 13.0, "asymmetry": 0.02, "isotope": "17O", "quadrupole_coupling_size_MHz": 8.02, "highest_NQR_line_MHz": 2.41}, "O2": {"Vzz_1e21_V_per_m2": -8.68, "asymmetry": 0.38, "isotope": "17O", "quadrupole_coupling_size_MHz": 5.37, "highest_NQR_line_MHz": 1.57}, "O3": {"Vzz_1e21_V_per_m2": -8.17, "asymmetry": 0.47, "isotope": "17O", "quadrupole_coupling_size_MHz": 5.06, "highest_NQR_line_MHz": 1.46}, "O4": {"Vzz_1e21_V_per_m2": 13.2, "asymmetry": 0.06, "isotope": "17O", "quadrupole_coupling_size_MHz": 8.18, "highest_NQR_line_MHz": 2.45}, "O5": {"Vzz_1e21_V_per_m2": 13.1, "asymmetry": 0.15, "isotope": "17O", "quadrupole_coupling_size_MHz": 8.12, "highest_NQR_line_MHz": 2.42}, "O6": {"Vzz_1e21_V_per_m2": -8.63, "asymmetry": 0.59, "isotope": "17O", "quadrupole_coupling_size_MHz": 5.34, "highest_NQR_line_MHz": 1.51}, "O7": {"Vzz_1e21_V_per_m2": -8.73, "asymmetry": 0.41, "isotope": "17O", "quadrupole_coupling_size_MHz": 5.41, "highest_NQR_line_MHz": 1.57}, "O8": {"Vzz_1e21_V_per_m2": -10.9, "asymmetry": 0.96, "isotope": "17O", "quadrupole_coupling_size_MHz": 6.75, "highest_NQR_line_MHz": 1.8}, "O9": {"Vzz_1e21_V_per_m2": 13.5, "asymmetry": 0.26, "isotope": "17O", "quadrupole_coupling_size_MHz": 8.36, "highest_NQR_line_MHz": 2.47}, "O10": {"Vzz_1e21_V_per_m2": -11.5, "asymmetry": 0.98, "isotope": "17O", "quadrupole_coupling_size_MHz": 7.11, "highest_NQR_line_MHz": 1.89}, "H1": {"Vzz_1e21_V_per_m2": 3.92, "asymmetry": 0.07, "isotope": "2H", "quadrupole_coupling_size_MHz": 0.271, "highest_NQR_line_MHz": 0.208}, "H2": {"Vzz_1e21_V_per_m2": 3.87, "asymmetry": 0.07, "isotope": "2H", "quadrupole_coupling_size_MHz": 0.267, "highest_NQR_line_MHz": 0.205}, "S": {"Vzz_1e21_V_per_m2": 1.89, "asymmetry": 0.65, "isotope": "33S", "quadrupole_coupling_size_MHz": 3.17, "highest_NQR_line_MHz": 1.69}}}, "ground_state": {"method": "r²SCAN", "program": "dft", "energy_above_hull_meV_per_atom": 0, "magnetic_order": "none"}, "notes_on_the_results": {"notes": ["By Löwdin's projections, Sb1's p orbital along the axis of Vzz holds 0.80 electrons, and the two across it 0.50 each on average; Sb2's p orbital along the axis of Vzz holds 0.80 electrons, and the two across it 0.49 each on average; Sb3's p orbital along the axis of Vzz holds 0.83 electrons, and the two across it 0.50 each on average. These counts move charge from anions to cations, so they compare only between sites with like neighbours, and to about 0.03 electron. In our tests such counts followed large changes of a gradient, but not always those of about 10%.", "Where the asymmetry is near 1, Vzz's sign and axis say little."]}, "run_times": {"this_property": ["r²SCAN single point with electric field gradients (68 atoms, 40 k-points): 87 s on 16 vCPUs (Intel Xeon).", "r²SCAN single point (68 atoms, 40 k-points): 3.1 min on 16 vCPUs (Intel Xeon).", "Together these used 72 vCPU-minutes."]}}